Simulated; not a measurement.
{"formula": "CsRbReO4", "space_group": "I-4", "property": "altermagnetism and spin splitting", "method": {"name": "r²SCAN+rVV10", "program": "dft", "known_error": "Its classing of a given order agreed with a second analysis for all 137 antiferromagnets in our tests, so it is as sure as the calculated order and structure."}, "notes": ["In the calculated order, spins are opposed in half of the Re–Re pairs at 6.41 Å and in all at 6.82 Å. The real crystal's pattern can be another.", "The values leave out spin–orbit coupling.", "The remaining notes are on the crystal's structure and ground state.", "r²SCAN+rVV10 can choose the wrong magnetic order, or give one to a crystal that really has none."], "caution": "The crystal's structure or ground state is in some doubt; see the notes after the results.", "structure": {"cell": {"a": 6.819, "c": 8.446}, "sites": [["Cs", "2a", 0, 0, 0], ["Rb", "2b", 0, 0, 0.5], ["Re", "2c", 0, 0.5, 0.25], ["O", "8g", 0.1517, 0.3228, 0.3438]], "relaxed_in": "r²SCAN+rVV10", "starting_structure": "a calculated one from the Alexandria database"}, "values": {"is_altermagnet": false, "largest_spin_moment_within_a_sphere_μB": 0.27}, "ground_state": {"method": "r²SCAN+rVV10", "program": "dft", "energy_above_hull_meV_per_atom": 133, "magnetic_order": "antiferromagnetic"}, "notes_on_the_results": {"notes": ["It isn't an altermagnet, since a translation takes one spin's atoms to the other's, which makes the two spins' bands the same at every k-point. None of the orders that were searched is one.", "The remaining notes are on the crystal's structure and ground state.", "Where a spin is spread over several atoms, as here, the gap in r²SCAN+rVV10 was typically about half of HSE06's in our tests."]}}